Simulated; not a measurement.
{"formula": "Se", "space_group": "C222_1", "property": "large polarons", "method": {"name": "r²SCAN+rVV10, by Fröhlich's model and Feynman's solution of it, from the band masses, the Born charges and the vibrations at Γ, with the response to a field in r²SCAN", "program": "dft", "known_error": "In our tests on six simple semiconductors and halides, the electrons' coupling lay within 20% of the value that follows from measurements in five (listed by Devreese, arXiv:cond-mat/0004497) and was half of it in CuCl (whose measured phonon we took from memory), and holes, edges of d or f bands and compounds of Pb, Bi or Po weren't tested."}, "notes": ["Spin–orbit coupling is left out. Where an edge is made of the levels of Se, other than s levels, it can change that carrier's mass severalfold, and the other values change with the mass.", "Masses are in electron masses, at the polar phonons' energy from each band edge, and α is the Fröhlich coupling. The model leaves out short-range forces, which can trap a carrier whatever its α.", "Here k is in the reciprocal vectors of the cell that is given.", "The remaining notes are on the crystal's structure and ground state.", "The gap in r²SCAN+rVV10 is typically 20 to 30% too narrow, by our tests."], "caution": "Some of these results are doubtful; see the notes after them.", "values": {"electron_frohlich_coupling": null, "electron_polaron_binding_meV": null, "electron_polaron_mass_m_e": null, "hole_frohlich_coupling": null, "hole_polaron_binding_meV": null, "hole_polaron_mass_m_e": null, "mean_longitudinal_polar_phonon_meV": null}, "structure": {"cell": {"a": 5.476, "b": 8.502, "c": 5.019}, "sites": [["Se", "8c", 0.1933, 0.1049, 0.1689]], "relaxed_in": "r²SCAN+rVV10", "starting_structure": "a calculated one from the Alexandria database"}, "ground_state": {"method": "r²SCAN+rVV10", "program": "dft", "energy_above_hull_meV_per_atom": 39, "magnetic_order": "none"}, "notes_on_the_results": {"notes": ["A polar vibration is so soft that the coupling depends on small errors in the forces. The lowest polar one lies at 56 cm⁻¹, and its kinetic energy is 100% Se. Adding (2.5 meV)² to the square of each vibration's energy changes the coupling by more than our limit of 8%.", "ε∞ is 7.90 and ε₀ is 8.16, and 1/ε∞ − 1/ε₀, as a mean over directions, is 0.00410. The longitudinal polar modes that screen most lie between 7 and 37 meV. One mean stands for them only roughly. Of all this, only ε∞ counts as a value.", "Electrons, at a point near k = (0.43, 0.43, 0): the conductivity mass is 0.65, and α uses ⟨√m⟩² = 0.67. Summed over the polar modes, α is 0.11, and with a mean phonon of 13 meV the length √(ħ/2mω) is 20.5 Å. The polaron is bound by 1.5 meV, and its mass is 0.66. None of these numbers for the electrons counts as a value, since they rest on that soft vibration, and since in r²SCAN+rVV10 another valley at a point near k = (0.43, 0.4, 0), or a flat stretch of the band, lies within 0.05 eV of their edge, and the model leaves that out.", "Holes, at a point near k = (0, 1, 0.44): the conductivity mass is 1.1, and α uses ⟨√m⟩² = 1.2. Summed over the polar modes, α is 0.15, and with a mean phonon of 14 meV the length √(ħ/2mω) is 14.9 Å. The polaron is bound by 2.2 meV, and its mass is 1.1. With the band's anisotropy, the coupling is taken to add to the polaron's mass as α = 0.18 would in a round band. By direction and band, the masses run from about 0.64 to 2.7 or more, so one mass stands for them only roughly. Another valley at a point near k = (0.46, 0, 0.06), 0.08 eV further from the gap, is left out. None of these numbers for the holes counts as a value, since they rest on that soft vibration.", "With so narrow a calculated gap, ε∞ and a light band's mass can be far off, and the polarons' values with them.", "The remaining notes are on the crystal's structure and ground state.", "The crystal's relaxation began in space group P1 with 4 atoms in the primitive cell, and ended within 0.03 Å of the higher symmetry of space group C222_1.", "Another structure of this formula, a measured one (COD 9008579) in space group P3_221, lies 39 meV per atom below the crystal."]}, "run_times": {"this_property": ["r²SCAN+rVV10 finite-difference Γ-point phonons with their ground state (4 atoms, 144 k-points): 3.1 min on 16 vCPUs (AMD EPYC).", "r²SCAN DFPT permittivity and Born charges with their ground state (4 atoms, 144 k-points, 288-point k-mesh for the field's response in a reduced basis, 1,200-point k-mesh for the sum of the electric susceptibility): 80 s on 16 vCPUs (Intel Xeon).", "r²SCAN+rVV10 single point with band energies, 2 runs (4 atoms, 90 k-points): 8 s (bands at 392 k-points) and 11 s (bands at 393 k-points) on 16 vCPUs (Intel Xeon).", "r²SCAN+rVV10 single point with band energies, 7 runs (4 atoms, 90 k-points): from 12 s (bands at 1 k-point) to 15 s (bands at 38 k-points) on 4 vCPUs (Intel Xeon), summing to 96 s.", "Together these used 82 vCPU-minutes."]}}